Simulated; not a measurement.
{"formula": "Zr0.625V0.375O2", "space_group": "P2_1/c", "property": "random alloy", "of": {"alloy": "Zr1-xVxO2", "x": 0.375}, "method": {"name": "r²SCAN on a special quasirandom cell of 48 atoms, at 0 K and without the entropy of mixing; the gap is HSE06's without spin–orbit coupling, from that cell's highest filled level to its lowest empty one", "program": "The DFT code, and icet 4.0 for the arrangement", "known_error": "In our tests on seven magnetic oxides of Ti or V, HSE06's gap was 0.9 to 2.2 eV wider than the measured one."}, "notes": ["The gap is that of one small arrangement, whose outermost levels may lie on a few atoms, so it can differ in a larger cell.", "Without a U, r²SCAN's gap in a compound with moments on an open d shell can be several times too narrow, or missing.", "HSE06 can hold up the moments of an open d shell, and open a false gap in a compound that is really a metal, or make a real gap far too wide.", "r²SCAN can choose the wrong magnetic order for an end member, or give one to a crystal that really has none.", "The distances are means over each shared site's 6 nearest atoms in the structure that is given, and leave out any bond that the cell has formed since.", "The formation energy is relative to bcc V, ω-Zr (lower in r²SCAN than its usual form) and O₂ molecules.", "Our list of phases has no other structure of this formula, so none was compared."], "caution": "Some of these results are doubtful; see the notes after them.", "values": {"band_gap_eV": 2.57, "mixing_energy_meV_per_atom": 31.8, "interaction_parameter_eV_per_shared_site": 0.407, "formation_energy_eV_per_atom": -3.265, "net_spin_moment_μB_per_atom": 0.12, "mean_sizes_of_spin_moments_in_atomic_spheres_μB": {"V": 0.77}, "density_g_per_cm3": 5.45, "volume_Å3_per_atom": 10.98, "volume_above_vegards_law_percent": 2.1, "mean_lengths_of_the_given_structures_bonds_Å": {"Zr–O": 2.16, "V–O": 1.99}}, "structure": {"cell": {"a": 5.02, "b": 4.937, "c": 5.319, "beta": 91.44}, "sites": [[{"Zr": 0.625, "V": 0.375}, "4e", 0.2435, 0.009, 0.2853], ["O", "4e", 0.041, 0.7587, 0.5786], ["O", "4e", 0.4548, 0.2361, 0.5883]], "relaxed_in": "r²SCAN", "starting_structure": "one between the relaxed ZrO2 and VO2, both begun in the structure of ZrO2, which is a measured one from the Crystallography Open Database"}, "ground_state": {"method": "r²SCAN", "program": "dft", "energy_above_hull_meV_per_atom": 63}, "notes_on_the_results": {"notes": ["The cell didn't keep the structure that is given, since its atoms lie 0.33 Å (rms) from their sites, so its values are those of a distorted form.", "Among measured and predicted phases the hull is of ZrO2 (P2_1/c) and VO2 (C2/m), and lies 31 meV per atom below the end members in this structure, from which the mixing energy is taken.", "The cell's spins were started in the ferromagnetic order that was found for VO2. No other start was tried, so a lower state may exist, and a real alloy's spins may be disordered. The mixing energy is taken from each end member's own lowest state, which for ZrO2 has no moments.", "An angle of its cell lies 9° from the line between the end members', so it has sheared, and its values may differ from other compositions' for that reason.", "The structure is the supercell's average, in ZrO2's symmetry, and the atoms lie up to 0.52 Å from its sites. A learned potential took the relaxation's first steps, and DFT finished it."]}, "run_times": {"this_property": ["r²SCAN single point, 8 runs (12 atoms): from 11 s (72 k-points, spin-polarised) to 58 s (160 k-points, spin-polarised, light settings) on 4 vCPUs, summing to 3.7 min.", "r²SCAN single point, 12 runs (spin-polarised): from 8 s (12 atoms, 160 k-points, light settings) to 4.5 min (48 atoms, 180 k-points) on 16 vCPUs (AMD EPYC), summing to 6.8 min.", "r²SCAN relaxation (12 atoms, 72 k-points, 5 steps): 11 s on 4 vCPUs (Intel Xeon).", "r²SCAN relaxation, 4 runs (spin-polarised): from 23 s (12 atoms, 320 k-points, 7 steps) to 4.6 min (48 atoms, 80 k-points, 6 steps) on 16 vCPUs (AMD EPYC), summing to 5.9 min.", "r²SCAN single point with band energies, 7 runs: from 6 s (12 atoms, 72 k-points, bands at 148 k-points) to 8.3 min (48 atoms, 180 k-points, bands at 115 k-points, spin-polarised) on 16 vCPUs, summing to 15 min.", "r²SCAN single point with band energies, 2 runs (12 atoms, 72 k-points): 5 s (bands at 31 k-points) and 10 s (bands at 10 k-points) on 4 vCPUs (Intel Xeon).", "The learned potential PET-OMat, first guess at the structure, which DFT may not use (12 atoms): 19 s on 4 vCPUs (AMD EPYC).", "The learned potential PET-OMat, relaxations of the shaken end members, with the choice of their supercell (48 atoms): 36 s on 4 vCPUs (AMD EPYC).", "icet and the learned potential PET-OMat, search for a special quasirandom structure, and its relaxation to start DFT from (48 atoms): 54 s on 4 vCPUs (AMD EPYC).", "r²SCAN relaxation, unconverged, 5 runs (48 atoms, 80 k-points, spin-polarised): from 6.8 min to 14 min (both of those: 7 steps) on 16 vCPUs (AMD EPYC), summing to 50 min.", "HSE06 single point with band energies (48 atoms, 18 k-points, bands at 3 k-points, spin-polarised): 6.0 min on 32 vCPUs (AMD EPYC).", "Together these used 24 vCPU-hours.", "Its runs, timed or not, include those on its pure end members."]}}